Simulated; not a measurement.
{"formula": "MnBPO", "space_group": "Pmc2_1", "property": "relaxed structure and formation energy", "method": {"name": "r²SCAN", "program": "dft", "known_error": "On magnetic metals in our tests, it missed measured formation enthalpies by 0.08 eV per atom and volumes by 2% on average. Its competing phases and elements may have used one too. Put on one zero, their energies agreed within 0.13 meV per atom in nine of ten, but about one magnetic run in fifty ended in another state."}, "notes": ["A learned potential took the relaxation's first steps, and DFT finished it. No distortion of lower symmetry was looked for, except any that an order of spins or orbitals brings, so the crystal may be unstable against one.", "The hull is built from a list of measured and predicted phases of these elements, in the same method. Most of those were relaxed by a learned potential and then loosely by DFT, which in a few left the potential's cell as it was.", "In our tests the cohesive energies of 22 transition metals missed by 0.4 eV per atom on average, and a compound carries its elements' errors in proportion.", "Our list of phases has no other structure of this formula, so none was compared.", "r²SCAN can give a metal moments that are too large, or that the real one lacks, and can choose the wrong order."], "caution": "Some of these results are doubtful; see the notes after them.", "values": {"formation_energy_eV_per_atom": -0.978, "energy_above_hull_meV_per_atom": 398, "cohesive_energy_eV_per_atom": 4.89, "band_gap_eV": 0.0, "states_at_fermi_level_per_eV_per_atom": 0.06, "unenhanced_sommerfeld_coefficient_mJ_per_K2_per_mol_of_atoms": 0.15, "density_g_per_cm3": 3.75, "volume_Å3_per_atom": 12.48, "magnetic_order": "antiferromagnetic", "kind_of_order_is_decided_in_this_method": true, "net_moment_μB_per_formula_unit": 0.0, "dimensions_of_bonding": 3, "is_polar": true, "nearest_neighbours_Å": {"B–O": 1.47, "B–P": 2.03, "Mn–P": 2.37}, "neighbours": {"Mn": "3 P (1 at 2.37, 1 at 2.41 and 1 at 2.47 Å), 2 O at 2.40 Å and 2 Mn at 3.01 Å [distorted MnP₃O₂ trigonal bipyramid]", "B": "2 O at 1.47 and 1.54 Å (120° apart) and 2 P at 2.03 Å", "P": "2 B at 2.03 Å (109° apart) and 3 Mn (1 at 2.37, 1 at 2.41 and 1 at 2.47 Å)", "O": "2 B at 1.47 and 1.54 Å (125° apart) and 2 Mn at 2.40 Å"}, "lowest_mixture_of_other_formulas": [{"formula": "MnB4O7", "space_group": "Pbca", "share_of_atoms": 0.429, "formation_energy_eV_per_atom": -2.507, "structure_is_from": "the Materials Project"}, {"formula": "BP", "space_group": "F-43m", "share_of_atoms": 0.214, "formation_energy_eV_per_atom": -0.484, "structure_is_from": "the Materials Project"}, {"formula": "Mn2P", "space_group": "Pnma", "share_of_atoms": 0.214, "formation_energy_eV_per_atom": -0.553, "structure_is_by_analogy": true}, {"formula": "MnP", "space_group": "Pnma", "share_of_atoms": 0.143, "formation_energy_eV_per_atom": -0.558, "structure_is_from": "the Materials Project"}], "energy_above_that_mixture_meV_per_atom": 398}, "structure": {"cell": {"a": 3.309, "b": 6.489, "c": 4.649}, "sites": [["Mn", "2a", 0, 0.1471, 0], ["B", "2b", 0.5, 0.3999, 0.4023], ["P", "2a", 0, 0.2335, 0.5047], ["O", "2b", 0.5, 0.4098, 0.0722]], "relaxed_in": "r²SCAN", "before_relaxation": {"source": "a calculated one from the Open Quantum Materials Database", "space_group": "Pmc2_1", "cell": {"a": 3.305, "b": 6.466, "c": 4.865}, "sites": [["Mn", "2a", 0, 0.1842, 0], ["B", "2b", 0.5, 0.3922, 0.4182], ["P", "2a", 0, 0.2232, 0.5039], ["O", "2b", 0.5, 0.4148, 0.0865]]}}, "notes_on_the_results": {"notes": ["The states at the Fermi level are averaged over about 0.1 eV. Its bands overlap so little that this average may be what gives it most of them, so they and the Sommerfeld coefficient are only rough.", "Through its 3 P and 2 O, Mn shares edges with 2 Mn and 2 B, and corners with 4 Mn (Mn–O/P–Mn 87 to 153°) and 6 B. Through its 2 P and 2 O, B shares edges with 2 Mn, and corners with 6 Mn and 4 B (B–O/P–B 109 to 125°).", "The formation energy is relative to antiferromagnetic δ-Mn (lower in r²SCAN than its usual form), α-rhombohedral B, black P (measured enthalpies usually start from red P or else from white P, which lies higher) and O₂ molecules.", "The Mn₂P in the mixture lies 18 meV per atom below a measured form, which is in space group P-62m (COD 1539073).", "It has no gap, as the valence and conduction bands overlap, by at least 0.11 eV.", "Its bands, in r²SCAN, touch or overlap only slightly, and that functional can close a real gap."]}, "run_times": {"relaxation_and_ground_state": ["The learned potential PET-OMat, first guess at the structure, which DFT may not use (8 atoms): 9 s on 4 vCPUs (Intel Xeon).", "r²SCAN single point, 9 runs (8 atoms, spin-polarised): from 11 s (90 k-points) to 31 s (504 k-points, light settings) on 4 vCPUs (AMD EPYC), summing to 3.1 min.", "r²SCAN single point, 19 runs (spin-polarised): from 8 s (8 atoms, 420 k-points, light settings) to 19 s (16 atoms, 480 k-points) on 16 vCPUs (AMD EPYC), summing to 3.7 min.", "r²SCAN relaxation, 6 runs (spin-polarised): from 12 s (16 atoms, 192 k-points, 4 steps) to 18 s (16 atoms, 90 k-points, 8 steps) on 16 vCPUs (AMD EPYC), summing to 95 s.", "r²SCAN single point with band energies, 4 runs (16 atoms, 480 k-points, spin-polarised): from 17 s (bands at 8 k-points) to 80 s (bands at 633 k-points) on 16 vCPUs (AMD EPYC), summing to 2.4 min.", "Together these used 2.3 vCPU-hours."]}}